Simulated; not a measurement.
{"material": "amorphous Ta₂Ti₂O₉ on GaN", "family": "amorphous insulators on GaN and silicon carbide", "design": {"channel": "GaN", "host": "Ta", "guest": "Ti", "share": 0.5, "nitrogen": 0}, "what": "one periodic stack of amorphous Ta₂Ti₂O₉ and GaN(0001), with two interfaces", "formula": "Ga120Ta16Ti16H18N120O81", "method": "Quenched from the melt with the learned potential PET-MAD, and partly relaxed in r²SCAN with the channel's inner planes held. The barriers use this stack's line-up, HSE06 edges for the channel, and dielectric-dependent PBE0 edges for the vibrating glass. The channel is two mirrored halves, whose backs are capped with hydrogen and face each other across a gap.", "check_against_measurements": {"summary": "Barriers for holes were compared with 18 photoemission values from three groups, mostly of simple oxides on GaN. A change of insulator within one group's values was 0.63 eV off, against 1.03 eV for predicting no change, but among the metal oxides alone it was hardly better than predicting no change. Barriers for electrons failed the same check (1.6 eV off, no better than no change), and oxynitrides, the interface's own dipole and the other properties are unchecked.", "properties": {"barrier for holes": {"bar": "missed, with an error in a change of 0.63 eV, where 0.5 was allowed and predicting no change gives 1.03", "least_change_taken_as_resolved": "0.65 eV"}}, "failed": {"barrier for electrons": "an error in a change of 1.63 eV, against a bar of 0.50 and 1.60 for predicting no change"}}, "caveats": ["The hybrid's gaps of these glasses can miss those of real films by about 2 eV either way. Silica's is 9.9 eV against a measured 8.9 (Afanas'ev and Stesmans, 2000), and MgO's barriers on GaN are 2.3 eV for holes and 0.1 for electrons, against a measured 1.2 and 2.8 (Supardan and colleagues, 2019)."], "caution": "Some of these results are doubtful; see the notes after them.", "against_photoemission": "This very pair wasn't compared. In the check's Ta₂O₅ on GaN, the insulator's conduction edge over the channel's valence edge is 0.78 eV above one group's measured value, and the barrier for holes is 0.44 eV above one group's measured value. In the check's TiO₂ on GaN, the insulator's conduction edge over the channel's valence edge is 0.53 eV above one group's measured value, and the barrier for holes is 0.34 eV above one group's measured value. This design may miss by another amount.", "quench_ps": 14.1, "barriers_ev": {"electrons": 1.003, "holes": 0.994}, "r2scan_gap_at_one_k_point_ev": 2.402, "largest_force_left_ev_angstrom": 0.236, "structure_from_learned_potential": {"lattice_angstrom": [[9.567, 5.524, 0.0], [-9.567, 5.524, 0.0], [0.0, 0.0, 45.717]], "sites_fractional": [["Ga", 0.0059, 0.504, 0.6141], ["Ga", 0.1678, 0.8322, 0.6151], ["Ga", 0.0046, 0.0069, 0.6137], ["Ga", 0.1709, 0.3396, 0.6121], ["Ga", 0.3362, 0.6702, 0.6131], ["Ga", 0.3346, 0.1731, 0.613], ["Ga", 0.503, 0.5043, 0.6121], ["Ga", 0.6669, 0.8351, 0.6129], ["Ga", 0.5021, 0.001, 0.6139], ["Ga", 0.6657, 0.3355, 0.614], ["Ga", 0.8336, 0.6703, 0.6127], ["Ga", 0.838, 0.1757, 0.6143], ["N", 0.1701, 0.6701, 0.5991], ["N", 0.3337, 0.0026, 0.6014], ["N", 0.169, 0.1715, 0.5984], ["N", 0.3372, 0.5051, 0.5988], ["N", 0.5019, 0.836, 0.5987], ["N", 0.5018, 0.337, 0.5985], ["N", 0.6683, 0.6707, 0.5982], ["N", 0.8348, 0.005, 0.601], ["N", 0.6677, 0.1694, 0.6004], ["N", 0.8359, 0.5021, 0.6008], ["N", 0.0036, 0.8379, 0.6006], ["N", 0.0038, 0.3381, 0.5988], ["Ga", 0.1671, 0.667, 0.557], ["Ga", 0.3332, 0.0, 0.5577], ["Ga", 0.1671, 0.1675, 0.5565], ["Ga", 0.3338, 0.5008, 0.5566], ["Ga", 0.5, 0.8333, 0.5567], ["Ga", 0.5002, 0.3337, 0.5565], ["Ga", 0.6666, 0.6671, 0.5563], ["Ga", 0.8336, 0.0009, 0.5575], ["Ga", 0.6668, 0.1669, 0.5574], ["Ga", 0.8338, 0.4999, 0.5575], ["Ga", 0.001, 0.8343, 0.5575], ["Ga", 0.0006, 0.3341, 0.5567], ["N", 0.0, 0.5, 0.5429], ["N", 0.1667, 0.8333, 0.5429], ["N", 0.0, 0.0, 0.5429], ["N", 0.1667, 0.3333, 0.5429], ["N", 0.3333, 0.6667, 0.5429], ["N", 0.3333, 0.1667, 0.5429], ["N", 0.5, 0.5, 0.5429], ["N", 0.6667, 0.8333, 0.5429], ["N", 0.5, 0.0, 0.5429], ["N", 0.6667, 0.3333, 0.5429], ["N", 0.8333, 0.6667, 0.5429], ["N", 0.8333, 0.1667, 0.5429], ["Ga", 0.0, 0.5, 0.5001], ["Ga", 0.1667, 0.8333, 0.5001], ["Ga", 0.0, 0.0, 0.5001], ["Ga", 0.1667, 0.3333, 0.5001], ["Ga", 0.3333, 0.6667, 0.5001], ["Ga", 0.3333, 0.1667, 0.5001], ["Ga", 0.5, 0.5, 0.5001], ["Ga", 0.6667, 0.8333, 0.5001], ["Ga", 0.5, 0.0, 0.5001], ["Ga", 0.6667, 0.3333, 0.5001], ["Ga", 0.8333, 0.6667, 0.5001], ["Ga", 0.8333, 0.1667, 0.5001], ["N", 0.1667, 0.6667, 0.4861], ["N", 0.3333, 1.0, 0.4861], ["N", 0.1667, 0.1667, 0.4861], ["N", 0.3333, 0.5, 0.4861], ["N", 0.5, 0.8333, 0.4861], ["N", 0.5, 0.3333, 0.4861], ["N", 0.6667, 0.6667, 0.4861], ["N", 0.8333, 1.0, 0.4861], ["N", 0.6667, 0.1667, 0.4861], ["N", 0.8333, 0.5, 0.4861], ["N", 0.0, 0.8333, 0.4861], ["N", 1.0, 0.3333, 0.4861], ["Ga", 0.1667, 0.6667, 0.4433], ["Ga", 0.3333, 1.0, 0.4433], ["Ga", 0.1667, 0.1667, 0.4433], ["Ga", 0.3333, 0.5, 0.4433], ["Ga", 0.5, 0.8333, 0.4433], ["Ga", 0.5, 0.3333, 0.4433], ["Ga", 0.6667, 0.6667, 0.4433], ["Ga", 0.8333, 1.0, 0.4433], ["Ga", 0.6667, 0.1667, 0.4433], ["Ga", 0.8333, 0.5, 0.4433], ["Ga", 0.0, 0.8333, 0.4433], ["Ga", 1.0, 0.3333, 0.4433], ["N", 0.0, 0.5, 0.4293], ["N", 0.1667, 0.8333, 0.4293], ["N", 0.0, 0.0, 0.4293], ["N", 0.1667, 0.3333, 0.4293], ["N", 0.3333, 0.6667, 0.4293], ["N", 0.3333, 0.1667, 0.4293], ["N", 0.5, 0.5, 0.4293], ["N", 0.6667, 0.8333, 0.4293], ["N", 0.5, 0.0, 0.4293], ["N", 0.6667, 0.3333, 0.4293], ["N", 0.8333, 0.6667, 0.4293], ["N", 0.8333, 0.1667, 0.4293], ["Ga", 0.0, 0.5, 0.3865], ["Ga", 0.1667, 0.8333, 0.3865], ["Ga", 0.0, 0.0, 0.3865], ["Ga", 0.1667, 0.3333, 0.3865], ["Ga", 0.3333, 0.6667, 0.3865], ["Ga", 0.3333, 0.1667, 0.3865], ["Ga", 0.5, 0.5, 0.3865], ["Ga", 0.6667, 0.8333, 0.3865], ["Ga", 0.5, 0.0, 0.3865], ["Ga", 0.6667, 0.3333, 0.3865], ["Ga", 0.8333, 0.6667, 0.3865], ["Ga", 0.8333, 0.1667, 0.3865], ["N", 0.1667, 0.6667, 0.3725], ["N", 0.3333, 1.0, 0.3725], ["N", 0.1667, 0.1667, 0.3725], ["N", 0.3333, 0.5, 0.3725], ["N", 0.5, 0.8333, 0.3725], ["N", 0.5, 0.3333, 0.3725], ["N", 0.6667, 0.6667, 0.3725], ["N", 0.8333, 1.0, 0.3725], ["N", 0.6667, 0.1667, 0.3725], ["N", 0.8333, 0.5, 0.3725], ["N", 0.0, 0.8333, 0.3725], ["N", 1.0, 0.3333, 0.3725], ["H", 0.3333, 1.0, 0.3502], ["H", 0.1667, 0.1667, 0.3502], ["H", 0.3333, 0.5, 0.3502], ["H", 0.5, 0.8333, 0.3502], ["H", 0.6667, 0.6667, 0.3502], ["H", 0.6667, 0.1667, 0.3502], ["H", 0.8333, 0.5, 0.3502], ["H", 0.0, 0.8333, 0.3502], ["H", 1.0, 0.3333, 0.3502], ["Ga", 0.9981, 0.4989, 0.9992], ["Ga", 0.1675, 0.8348, 0.0065], ["Ga", 0.0014, 0.0048, 0.9994], ["Ga", 0.1672, 0.336, 0.9982], ["Ga", 0.3382, 0.673, 0.9979], ["Ga", 0.3388, 0.1749, 0.9986], ["Ga", 0.5026, 0.503, 0.9976], ["Ga", 0.6687, 0.8363, 0.0003], ["Ga", 0.5051, 0.0033, 0.001], ["Ga", 0.6686, 0.3372, 0.9997], ["Ga", 0.8333, 0.6672, 0.0002], ["Ga", 0.8348, 0.1718, 0.0019], ["N", 0.1687, 0.6676, 0.0131], ["N", 0.3352, 0.0044, 0.0129], ["N", 0.1707, 0.1698, 0.0131], ["N", 0.3354, 0.5041, 0.0116], ["N", 0.501, 0.8348, 0.015], ["N", 0.5027, 0.3384, 0.0141], ["N", 0.6671, 0.6681, 0.0133], ["N", 0.8346, 0.0021, 0.0144], ["N", 0.6675, 0.1717, 0.0145], ["N", 0.8343, 0.5017, 0.0145], ["N", 0.0011, 0.8375, 0.0137], ["N", 0.0045, 0.3388, 0.0147], ["Ga", 0.1671, 0.6647, 0.0569], ["Ga", 0.3353, 0.0027, 0.057], ["Ga", 0.1676, 0.1676, 0.056], ["Ga", 0.3339, 0.5003, 0.0554], ["Ga", 0.5001, 0.8329, 0.0568], ["Ga", 0.5008, 0.3347, 0.0564], ["Ga", 0.6659, 0.6662, 0.0563], ["Ga", 0.8332, 0.9999, 0.0568], ["Ga", 0.6672, 0.168, 0.057], ["Ga", 0.8333, 0.4997, 0.0567], ["Ga", 0.9985, 0.834, 0.0573], ["Ga", 0.0013, 0.3344, 0.0568], ["N", 0.0, 0.5, 0.0708], ["N", 0.1667, 0.8333, 0.0708], ["N", 0.0, 0.0, 0.0708], ["N", 0.1667, 0.3333, 0.0708], ["N", 0.3333, 0.6667, 0.0708], ["N", 0.3333, 0.1667, 0.0708], ["N", 0.5, 0.5, 0.0708], ["N", 0.6667, 0.8333, 0.0708], ["N", 0.5, 0.0, 0.0708], ["N", 0.6667, 0.3333, 0.0708], ["N", 0.8333, 0.6667, 0.0708], ["N", 0.8333, 0.1667, 0.0708], ["Ga", 0.0, 0.5, 0.1136], ["Ga", 0.1667, 0.8333, 0.1136], ["Ga", 0.0, 0.0, 0.1136], ["Ga", 0.1667, 0.3333, 0.1136], ["Ga", 0.3333, 0.6667, 0.1136], ["Ga", 0.3333, 0.1667, 0.1136], ["Ga", 0.5, 0.5, 0.1136], ["Ga", 0.6667, 0.8333, 0.1136], ["Ga", 0.5, 0.0, 0.1136], ["Ga", 0.6667, 0.3333, 0.1136], ["Ga", 0.8333, 0.6667, 0.1136], ["Ga", 0.8333, 0.1667, 0.1136], ["N", 0.1667, 0.6667, 0.1276], ["N", 0.3333, 1.0, 0.1276], ["N", 0.1667, 0.1667, 0.1276], ["N", 0.3333, 0.5, 0.1276], ["N", 0.5, 0.8333, 0.1276], ["N", 0.5, 0.3333, 0.1276], ["N", 0.6667, 0.6667, 0.1276], ["N", 0.8333, 1.0, 0.1276], ["N", 0.6667, 0.1667, 0.1276], ["N", 0.8333, 0.5, 0.1276], ["N", 0.0, 0.8333, 0.1276], ["N", 1.0, 0.3333, 0.1276], ["Ga", 0.1667, 0.6667, 0.1704], ["Ga", 0.3333, 1.0, 0.1704], ["Ga", 0.1667, 0.1667, 0.1704], ["Ga", 0.3333, 0.5, 0.1704], ["Ga", 0.5, 0.8333, 0.1704], ["Ga", 0.5, 0.3333, 0.1704], ["Ga", 0.6667, 0.6667, 0.1704], ["Ga", 0.8333, 1.0, 0.1704], ["Ga", 0.6667, 0.1667, 0.1704], ["Ga", 0.8333, 0.5, 0.1704], ["Ga", 0.0, 0.8333, 0.1704], ["Ga", 1.0, 0.3333, 0.1704], ["N", 0.0, 0.5, 0.1844], ["N", 0.1667, 0.8333, 0.1844], ["N", 0.0, 0.0, 0.1844], ["N", 0.1667, 0.3333, 0.1844], ["N", 0.3333, 0.6667, 0.1844], ["N", 0.3333, 0.1667, 0.1844], ["N", 0.5, 0.5, 0.1844], ["N", 0.6667, 0.8333, 0.1844], ["N", 0.5, 0.0, 0.1844], ["N", 0.6667, 0.3333, 0.1844], ["N", 0.8333, 0.6667, 0.1844], ["N", 0.8333, 0.1667, 0.1844], ["Ga", 0.0, 0.5, 0.2272], ["Ga", 0.1667, 0.8333, 0.2272], ["Ga", 0.0, 0.0, 0.2272], ["Ga", 0.1667, 0.3333, 0.2272], ["Ga", 0.3333, 0.6667, 0.2272], ["Ga", 0.3333, 0.1667, 0.2272], ["Ga", 0.5, 0.5, 0.2272], ["Ga", 0.6667, 0.8333, 0.2272], ["Ga", 0.5, 0.0, 0.2272], ["Ga", 0.6667, 0.3333, 0.2272], ["Ga", 0.8333, 0.6667, 0.2272], ["Ga", 0.8333, 0.1667, 0.2272], ["N", 0.1667, 0.6667, 0.2412], ["N", 0.3333, 1.0, 0.2412], ["N", 0.1667, 0.1667, 0.2412], ["N", 0.3333, 0.5, 0.2412], ["N", 0.5, 0.8333, 0.2412], ["N", 0.5, 0.3333, 0.2412], ["N", 0.6667, 0.6667, 0.2412], ["N", 0.8333, 1.0, 0.2412], ["N", 0.6667, 0.1667, 0.2412], ["N", 0.8333, 0.5, 0.2412], ["N", 0.0, 0.8333, 0.2412], ["N", 1.0, 0.3333, 0.2412], ["H", 0.3333, 1.0, 0.2636], ["H", 0.1667, 0.1667, 0.2636], ["H", 0.3333, 0.5, 0.2636], ["H", 0.5, 0.8333, 0.2636], ["H", 0.6667, 0.6667, 0.2636], ["H", 0.6667, 0.1667, 0.2636], ["H", 0.8333, 0.5, 0.2636], ["H", 0.0, 0.8333, 0.2636], ["H", 1.0, 0.3333, 0.2636], ["O", 0.7382, 0.4785, 0.9093], ["O", 0.6551, 0.9664, 0.8588], ["O", 0.6217, 0.3286, 0.6532], ["O", 0.6201, 0.8637, 0.7998], ["O", 0.7657, 0.5741, 0.8004], ["O", 0.9811, 0.51, 0.8684], ["O", 0.6679, 0.3565, 0.9589], ["Ti", 0.3246, 0.5197, 0.6813], ["O", 0.0247, 0.2291, 0.6982], ["O", 0.3217, 0.8013, 0.7049], ["O", 0.4965, 0.9626, 0.9062], ["O", 0.5418, 0.0425, 0.7451], ["Ti", 0.1679, 0.8513, 0.7975], ["O", 0.2651, 0.2199, 0.8527], ["O", 0.505, 0.9646, 0.6532], ["O", 0.3346, 0.3664, 0.6956], ["O", 0.038, 0.5149, 0.6538], ["O", 0.8204, 0.8009, 0.7055], ["O", 0.3529, 0.6714, 0.6536], ["Ti", 0.7147, 0.0838, 0.7308], ["O", 0.9952, 0.0214, 0.9594], ["Ti", 0.7848, 0.0249, 0.8025], ["Ta", 0.7111, 0.5286, 0.8709], ["O", 0.3345, 0.2116, 0.6527], ["O", 0.7904, 0.1745, 0.818], ["Ti", 0.1291, 0.279, 0.8641], ["Ta", 0.9294, 0.797, 0.7372], ["O", 0.651, 0.5066, 0.6975], ["O", 0.2417, 0.5437, 0.7993], ["Ta", 0.0732, 0.6979, 0.8736], ["Ta", 0.8849, 0.5185, 0.7768], ["O", 0.1122, 0.7692, 0.8309], ["O", 0.0183, 0.7325, 0.7727], ["O", 0.4945, 0.7388, 0.8992], ["Ta", 0.9791, 0.1629, 0.9411], ["O", 0.4171, 0.2091, 0.9024], ["Ti", 0.5043, 0.8375, 0.6765], ["O", 0.038, 0.0554, 0.6525], ["Ta", 0.4669, 0.6033, 0.8714], ["O", 0.1734, 0.5245, 0.6976], ["O", 0.785, 0.2512, 0.7092], ["O", 0.6497, 0.8312, 0.9603], ["Ti", 0.3462, 0.1381, 0.7308], ["O", 0.5061, 0.5964, 0.7933], ["Ti", 0.0694, 0.4041, 0.7971], ["O", 0.383, 0.2057, 0.959], ["Ti", 0.8547, 0.3326, 0.8477], ["O", 0.8541, 0.1916, 0.9626], ["O", 0.8197, 0.8711, 0.88], ["Ti", 0.4204, 0.6995, 0.7968], ["O", 0.9846, 0.5095, 0.9598], ["O", 0.0678, 0.2336, 0.7882], ["O", 0.8505, 0.8815, 0.8174], ["Ta", 0.7364, 0.4054, 0.7177], ["O", 0.1892, 0.3599, 0.6526], ["O", 0.2749, 0.9648, 0.7481], ["O", 0.7319, 0.3528, 0.7578], ["Ti", 0.1377, 0.1227, 0.7773], ["Ta", 0.4642, 0.8915, 0.8692], ["Ta", 0.517, 0.8529, 0.94], ["O", 0.0236, 0.6979, 0.913], ["O", 0.6394, 0.9437, 0.705], ["Ta", 0.1545, 0.1945, 0.6787], ["O", 0.5201, 0.9964, 0.9615], ["O", 0.14, 0.3118, 0.9587], ["O", 0.3215, 0.8293, 0.7876], ["O", 0.1697, 0.018, 0.8039], ["Ti", 0.9589, 0.3459, 0.6818], ["O", 0.0526, 0.7615, 0.7113], ["O", 0.8013, 0.0656, 0.7625], ["O", 0.358, 0.7109, 0.9578], ["Ta", 0.1189, 0.6709, 0.686], ["O", 0.6241, 0.62, 0.8456], ["O", 0.1544, 0.7909, 0.6547], ["O", 0.4134, 0.026, 0.8526], ["O", 0.2151, 0.0935, 0.7036], ["O", 0.0485, 0.2202, 0.9001], ["Ta", 0.5201, 0.3483, 0.9366], ["O", 0.9154, 0.4946, 0.6972], ["O", 0.7732, 0.7619, 0.7633], ["O", 0.5227, 0.2564, 0.711], ["Ta", 0.7008, 0.7011, 0.8008], ["O", 0.9813, 0.0889, 0.8522], ["Ta", 0.3823, 0.8659, 0.7452], ["O", 0.82, 0.2249, 0.8777], ["O", 0.8863, 0.6928, 0.8615], ["O", 0.9278, 0.4548, 0.8117], ["O", 0.7947, 0.0304, 0.9184], ["O", 0.863, 0.237, 0.6526], ["Ti", 0.8207, 0.0538, 0.8809], ["O", 0.4379, 0.7211, 0.8421], ["O", 0.5041, 0.4855, 0.9565], ["O", 0.2865, 0.4593, 0.8713], ["Ti", 0.493, 0.3428, 0.674], ["O", 0.51, 0.51, 0.6531], ["O", 0.3028, 0.227, 0.758], ["Ti", 0.8898, 0.5682, 0.9382], ["O", 0.0282, 0.9843, 0.7508], ["O", 0.2641, 0.7587, 0.8765], ["Ta", 0.3111, 0.1013, 0.8714], ["O", 0.5351, 0.4917, 0.8921], ["O", 0.0486, 0.3481, 0.8393], ["Ta", 0.6793, 0.6803, 0.6788], ["O", 0.4323, 0.7344, 0.7557], ["O", 0.8268, 0.5836, 0.7391], ["O", 0.8483, 0.6715, 0.9606], ["O", 0.0194, 0.4718, 0.7628], ["O", 0.7041, 0.3823, 0.8507], ["O", 0.8046, 0.6826, 0.6515], ["Ti", 0.9448, 0.9029, 0.8551], ["O", 0.6473, 0.8136, 0.6537], ["O", 0.4971, 0.66, 0.6959], ["O", 0.1289, 0.9442, 0.875]]}, "structure_after_r2scan": {"lattice_angstrom": [[9.567, 5.524, 0.0], [-9.567, 5.524, 0.0], [0.0, 0.0, 45.717]], "sites_fractional": [["Ga", 0.003, 0.4996, 0.614], ["Ga", 0.1647, 0.8275, 0.6154], ["Ga", 0.0015, 0.002, 0.6133], ["Ga", 0.1681, 0.3353, 0.6121], ["Ga", 0.3331, 0.6658, 0.6131], ["Ga", 0.3315, 0.1682, 0.613], ["Ga", 0.5003, 0.5002, 0.6122], ["Ga", 0.6642, 0.8318, 0.6144], ["Ga", 0.4996, 0.9968, 0.6146], ["Ga", 0.6636, 0.3316, 0.6142], ["Ga", 0.8309, 0.6666, 0.6131], ["Ga", 0.8356, 0.1709, 0.6138], ["N", 0.1676, 0.6661, 0.5992], ["N", 0.3315, 0.9982, 0.6017], ["N", 0.1666, 0.1678, 0.5985], ["N", 0.3348, 0.5013, 0.5989], ["N", 0.4999, 0.8323, 0.5993], ["N", 0.4994, 0.3331, 0.5988], ["N", 0.6655, 0.668, 0.5988], ["N", 0.8315, 0.0, 0.601], ["N", 0.6648, 0.1652, 0.6006], ["N", 0.8332, 0.4988, 0.601], ["N", 0.001, 0.8334, 0.6007], ["N", 0.0015, 0.3344, 0.5987], ["Ga", 0.1669, 0.6666, 0.557], ["Ga", 0.333, 0.9994, 0.5578], ["Ga", 0.1669, 0.1671, 0.5565], ["Ga", 0.3336, 0.5005, 0.5566], ["Ga", 0.5002, 0.8331, 0.557], ["Ga", 0.5, 0.3334, 0.5566], ["Ga", 0.6663, 0.6672, 0.5566], ["Ga", 0.8328, 0.9999, 0.5576], ["Ga", 0.6662, 0.1664, 0.5575], ["Ga", 0.8334, 0.4996, 0.5576], ["Ga", 0.0007, 0.8335, 0.5575], ["Ga", 0.0004, 0.3337, 0.5566], ["N", 0.0, 0.5, 0.5429], ["N", 0.1667, 0.8333, 0.5429], ["N", 0.0, 0.0, 0.5429], ["N", 0.1667, 0.3333, 0.5429], ["N", 0.3333, 0.6667, 0.5429], ["N", 0.3333, 0.1667, 0.5429], ["N", 0.5, 0.5, 0.5429], ["N", 0.6667, 0.8333, 0.5429], ["N", 0.5, 0.0, 0.5429], ["N", 0.6667, 0.3333, 0.5429], ["N", 0.8333, 0.6667, 0.5429], ["N", 0.8333, 0.1667, 0.5429], ["Ga", 0.0, 0.5, 0.5001], ["Ga", 0.1667, 0.8333, 0.5001], ["Ga", 0.0, 0.0, 0.5001], ["Ga", 0.1667, 0.3333, 0.5001], ["Ga", 0.3333, 0.6667, 0.5001], ["Ga", 0.3333, 0.1667, 0.5001], ["Ga", 0.5, 0.5, 0.5001], ["Ga", 0.6667, 0.8333, 0.5001], ["Ga", 0.5, 0.0, 0.5001], ["Ga", 0.6667, 0.3333, 0.5001], ["Ga", 0.8333, 0.6667, 0.5001], ["Ga", 0.8333, 0.1667, 0.5001], ["N", 0.1667, 0.6667, 0.4861], ["N", 0.3333, 1.0, 0.4861], ["N", 0.1667, 0.1667, 0.4861], ["N", 0.3333, 0.5, 0.4861], ["N", 0.5, 0.8333, 0.4861], ["N", 0.5, 0.3333, 0.4861], ["N", 0.6667, 0.6667, 0.4861], ["N", 0.8333, 1.0, 0.4861], ["N", 0.6667, 0.1667, 0.4861], ["N", 0.8333, 0.5, 0.4861], ["N", 0.0, 0.8333, 0.4861], ["N", 1.0, 0.3333, 0.4861], ["Ga", 0.1667, 0.6667, 0.4433], ["Ga", 0.3333, 1.0, 0.4433], ["Ga", 0.1667, 0.1667, 0.4433], ["Ga", 0.3333, 0.5, 0.4433], ["Ga", 0.5, 0.8333, 0.4433], ["Ga", 0.5, 0.3333, 0.4433], ["Ga", 0.6667, 0.6667, 0.4433], ["Ga", 0.8333, 1.0, 0.4433], ["Ga", 0.6667, 0.1667, 0.4433], ["Ga", 0.8333, 0.5, 0.4433], ["Ga", 0.0, 0.8333, 0.4433], ["Ga", 1.0, 0.3333, 0.4433], ["N", 0.0, 0.5, 0.4293], ["N", 0.1667, 0.8333, 0.4293], ["N", 0.0, 0.0, 0.4293], ["N", 0.1667, 0.3333, 0.4293], ["N", 0.3333, 0.6667, 0.4293], ["N", 0.3333, 0.1667, 0.4293], ["N", 0.5, 0.5, 0.4293], ["N", 0.6667, 0.8333, 0.4293], ["N", 0.5, 0.0, 0.4293], ["N", 0.6667, 0.3333, 0.4293], ["N", 0.8333, 0.6667, 0.4293], ["N", 0.8333, 0.1667, 0.4293], ["Ga", 0.0, 0.5, 0.3865], ["Ga", 0.1667, 0.8333, 0.3865], ["Ga", 0.0, 0.0, 0.3865], ["Ga", 0.1667, 0.3333, 0.3865], ["Ga", 0.3333, 0.6667, 0.3865], ["Ga", 0.3333, 0.1667, 0.3865], ["Ga", 0.5, 0.5, 0.3865], ["Ga", 0.6667, 0.8333, 0.3865], ["Ga", 0.5, 0.0, 0.3865], ["Ga", 0.6667, 0.3333, 0.3865], ["Ga", 0.8333, 0.6667, 0.3865], ["Ga", 0.8333, 0.1667, 0.3865], ["N", 0.1667, 0.6667, 0.3725], ["N", 0.3333, 1.0, 0.3725], ["N", 0.1667, 0.1667, 0.3725], ["N", 0.3333, 0.5, 0.3725], ["N", 0.5, 0.8333, 0.3725], ["N", 0.5, 0.3333, 0.3725], ["N", 0.6667, 0.6667, 0.3725], ["N", 0.8333, 1.0, 0.3725], ["N", 0.6667, 0.1667, 0.3725], ["N", 0.8333, 0.5, 0.3725], ["N", 0.0, 0.8333, 0.3725], ["N", 1.0, 0.3333, 0.3725], ["H", 0.3333, 1.0, 0.3502], ["H", 0.1667, 0.1667, 0.3502], ["H", 0.3333, 0.5, 0.3502], ["H", 0.5, 0.8333, 0.3502], ["H", 0.6667, 0.6667, 0.3502], ["H", 0.6667, 0.1667, 0.3502], ["H", 0.8333, 0.5, 0.3502], ["H", 0.0, 0.8333, 0.3502], ["H", 1.0, 0.3333, 0.3502], ["Ga", 0.996, 0.4957, 0.0001], ["Ga", 0.167, 0.8335, 0.0063], ["Ga", 0.0009, 0.0026, 0.9999], ["Ga", 0.1653, 0.3327, 0.9988], ["Ga", 0.335, 0.6682, 0.9992], ["Ga", 0.3382, 0.1724, 0.9986], ["Ga", 0.501, 0.4996, 0.9973], ["Ga", 0.6664, 0.8328, 1.0], ["Ga", 0.5036, 0.9995, 0.0005], ["Ga", 0.6671, 0.3354, 0.9997], ["Ga", 0.8321, 0.6644, 0.0003], ["Ga", 0.8343, 0.1693, 0.0012], ["N", 0.1662, 0.6654, 0.0136], ["N", 0.335, 0.0023, 0.0131], ["N", 0.1704, 0.1672, 0.0136], ["N", 0.3345, 0.5004, 0.0121], ["N", 0.4995, 0.8319, 0.0152], ["N", 0.5018, 0.3365, 0.0142], ["N", 0.6656, 0.6652, 0.0133], ["N", 0.8327, 0.9992, 0.0142], ["N", 0.6665, 0.169, 0.0139], ["N", 0.8325, 0.4994, 0.015], ["N", 0.9999, 0.8347, 0.0138], ["N", 0.0025, 0.3353, 0.015], ["Ga", 0.1667, 0.6646, 0.0571], ["Ga", 0.3354, 0.0025, 0.0569], ["Ga", 0.1676, 0.1673, 0.0561], ["Ga", 0.3339, 0.4996, 0.0556], ["Ga", 0.5002, 0.8329, 0.0569], ["Ga", 0.5007, 0.3346, 0.0563], ["Ga", 0.6655, 0.6658, 0.0561], ["Ga", 0.8327, 0.9996, 0.0566], ["Ga", 0.6671, 0.1678, 0.0566], ["Ga", 0.8328, 0.4994, 0.0569], ["Ga", 0.9982, 0.8336, 0.0572], ["Ga", 0.0008, 0.3336, 0.0569], ["N", 0.0, 0.5, 0.0708], ["N", 0.1667, 0.8333, 0.0708], ["N", 0.0, 0.0, 0.0708], ["N", 0.1667, 0.3333, 0.0708], ["N", 0.3333, 0.6667, 0.0708], ["N", 0.3333, 0.1667, 0.0708], ["N", 0.5, 0.5, 0.0708], ["N", 0.6667, 0.8333, 0.0708], ["N", 0.5, 0.0, 0.0708], ["N", 0.6667, 0.3333, 0.0708], ["N", 0.8333, 0.6667, 0.0708], ["N", 0.8333, 0.1667, 0.0708], ["Ga", 0.0, 0.5, 0.1136], ["Ga", 0.1667, 0.8333, 0.1136], ["Ga", 0.0, 0.0, 0.1136], ["Ga", 0.1667, 0.3333, 0.1136], ["Ga", 0.3333, 0.6667, 0.1136], ["Ga", 0.3333, 0.1667, 0.1136], ["Ga", 0.5, 0.5, 0.1136], ["Ga", 0.6667, 0.8333, 0.1136], ["Ga", 0.5, 0.0, 0.1136], ["Ga", 0.6667, 0.3333, 0.1136], ["Ga", 0.8333, 0.6667, 0.1136], ["Ga", 0.8333, 0.1667, 0.1136], ["N", 0.1667, 0.6667, 0.1276], ["N", 0.3333, 1.0, 0.1276], ["N", 0.1667, 0.1667, 0.1276], ["N", 0.3333, 0.5, 0.1276], ["N", 0.5, 0.8333, 0.1276], ["N", 0.5, 0.3333, 0.1276], ["N", 0.6667, 0.6667, 0.1276], ["N", 0.8333, 1.0, 0.1276], ["N", 0.6667, 0.1667, 0.1276], ["N", 0.8333, 0.5, 0.1276], ["N", 0.0, 0.8333, 0.1276], ["N", 1.0, 0.3333, 0.1276], ["Ga", 0.1667, 0.6667, 0.1704], ["Ga", 0.3333, 1.0, 0.1704], ["Ga", 0.1667, 0.1667, 0.1704], ["Ga", 0.3333, 0.5, 0.1704], ["Ga", 0.5, 0.8333, 0.1704], ["Ga", 0.5, 0.3333, 0.1704], ["Ga", 0.6667, 0.6667, 0.1704], ["Ga", 0.8333, 1.0, 0.1704], ["Ga", 0.6667, 0.1667, 0.1704], ["Ga", 0.8333, 0.5, 0.1704], ["Ga", 0.0, 0.8333, 0.1704], ["Ga", 1.0, 0.3333, 0.1704], ["N", 0.0, 0.5, 0.1844], ["N", 0.1667, 0.8333, 0.1844], ["N", 0.0, 0.0, 0.1844], ["N", 0.1667, 0.3333, 0.1844], ["N", 0.3333, 0.6667, 0.1844], ["N", 0.3333, 0.1667, 0.1844], ["N", 0.5, 0.5, 0.1844], ["N", 0.6667, 0.8333, 0.1844], ["N", 0.5, 0.0, 0.1844], ["N", 0.6667, 0.3333, 0.1844], ["N", 0.8333, 0.6667, 0.1844], ["N", 0.8333, 0.1667, 0.1844], ["Ga", 0.0, 0.5, 0.2272], ["Ga", 0.1667, 0.8333, 0.2272], ["Ga", 0.0, 0.0, 0.2272], ["Ga", 0.1667, 0.3333, 0.2272], ["Ga", 0.3333, 0.6667, 0.2272], ["Ga", 0.3333, 0.1667, 0.2272], ["Ga", 0.5, 0.5, 0.2272], ["Ga", 0.6667, 0.8333, 0.2272], ["Ga", 0.5, 0.0, 0.2272], ["Ga", 0.6667, 0.3333, 0.2272], ["Ga", 0.8333, 0.6667, 0.2272], ["Ga", 0.8333, 0.1667, 0.2272], ["N", 0.1667, 0.6667, 0.2412], ["N", 0.3333, 1.0, 0.2412], ["N", 0.1667, 0.1667, 0.2412], ["N", 0.3333, 0.5, 0.2412], ["N", 0.5, 0.8333, 0.2412], ["N", 0.5, 0.3333, 0.2412], ["N", 0.6667, 0.6667, 0.2412], ["N", 0.8333, 1.0, 0.2412], ["N", 0.6667, 0.1667, 0.2412], ["N", 0.8333, 0.5, 0.2412], ["N", 0.0, 0.8333, 0.2412], ["N", 1.0, 0.3333, 0.2412], ["H", 0.3333, 1.0, 0.2636], ["H", 0.1667, 0.1667, 0.2636], ["H", 0.3333, 0.5, 0.2636], ["H", 0.5, 0.8333, 0.2636], ["H", 0.6667, 0.6667, 0.2636], ["H", 0.6667, 0.1667, 0.2636], ["H", 0.8333, 0.5, 0.2636], ["H", 0.0, 0.8333, 0.2636], ["H", 1.0, 0.3333, 0.2636], ["O", 0.7208, 0.4484, 0.9094], ["O", 0.633, 0.9347, 0.8613], ["O", 0.6203, 0.3203, 0.6537], ["O", 0.6071, 0.8335, 0.7994], ["O", 0.7548, 0.5421, 0.8006], ["O", 0.9655, 0.4766, 0.8682], ["O", 0.6676, 0.3557, 0.959], ["Ti", 0.3161, 0.5032, 0.6814], ["O", 0.0189, 0.2159, 0.6983], ["O", 0.3113, 0.776, 0.7032], ["O", 0.4722, 0.9318, 0.9066], ["O", 0.5453, 0.0342, 0.7577], ["Ti", 0.1599, 0.8162, 0.7977], ["O", 0.2502, 0.1891, 0.8526], ["O", 0.4958, 0.9547, 0.654], ["O", 0.3277, 0.3522, 0.696], ["O", 0.0297, 0.5014, 0.6536], ["O", 0.8065, 0.7798, 0.7072], ["O", 0.3424, 0.6609, 0.6539], ["Ti", 0.6974, 0.0816, 0.7359], ["O", 0.9982, 0.0149, 0.9599], ["Ti", 0.775, 0.9919, 0.8006], ["Ta", 0.6967, 0.4969, 0.8705], ["O", 0.3285, 0.1985, 0.653], ["O", 0.7794, 0.1318, 0.819], ["Ti", 0.1218, 0.2547, 0.8645], ["Ta", 0.9186, 0.7688, 0.7376], ["O", 0.6403, 0.4916, 0.6978], ["O", 0.2302, 0.5146, 0.8007], ["Ta", 0.0576, 0.6645, 0.874], ["Ta", 0.8764, 0.4877, 0.7762], ["O", 0.1049, 0.7326, 0.8312], ["O", 0.0087, 0.6999, 0.7727], ["O", 0.4784, 0.7081, 0.9009], ["Ta", 0.981, 0.1545, 0.941], ["O", 0.3997, 0.1831, 0.9031], ["Ti", 0.4837, 0.8218, 0.677], ["O", 0.0292, 0.0412, 0.6524], ["Ta", 0.4562, 0.5804, 0.8717], ["O", 0.1621, 0.5036, 0.6972], ["O", 0.7712, 0.2281, 0.7079], ["O", 0.6373, 0.8154, 0.9603], ["Ti", 0.3354, 0.1189, 0.7291], ["O", 0.4955, 0.568, 0.7934], ["Ti", 0.0602, 0.3717, 0.7972], ["O", 0.3838, 0.1989, 0.9594], ["Ti", 0.8432, 0.3022, 0.848], ["O", 0.8525, 0.1817, 0.9619], ["O", 0.7939, 0.8319, 0.8805], ["Ti", 0.4086, 0.6718, 0.7955], ["O", 0.9725, 0.4915, 0.9609], ["O", 0.0593, 0.1996, 0.7898], ["O", 0.8362, 0.8511, 0.8188], ["Ta", 0.7272, 0.3855, 0.7161], ["O", 0.1861, 0.349, 0.6525], ["O", 0.2866, 0.9461, 0.7418], ["O", 0.7285, 0.3219, 0.7556], ["Ti", 0.1335, 0.0921, 0.7785], ["Ta", 0.4417, 0.8604, 0.8693], ["Ta", 0.4989, 0.8294, 0.9402], ["O", 0.0032, 0.6614, 0.913], ["O", 0.5734, 0.9212, 0.7138], ["Ta", 0.1461, 0.18, 0.6783], ["O", 0.5092, 0.9782, 0.9614], ["O", 0.1378, 0.3045, 0.9598], ["O", 0.3181, 0.8103, 0.7858], ["O", 0.1639, 0.9835, 0.8043], ["Ti", 0.9503, 0.3283, 0.6818], ["O", 0.0407, 0.7378, 0.7113], ["O", 0.7994, 0.0468, 0.7609], ["O", 0.3421, 0.6918, 0.959], ["Ta", 0.1143, 0.6563, 0.6851], ["O", 0.6088, 0.5868, 0.8459], ["O", 0.1479, 0.7808, 0.6549], ["O", 0.3944, 0.995, 0.8531], ["O", 0.1953, 0.0759, 0.704], ["O", 0.0653, 0.2176, 0.9019], ["Ta", 0.5153, 0.3407, 0.9355], ["O", 0.9059, 0.4755, 0.6972], ["O", 0.767, 0.738, 0.7648], ["O", 0.5115, 0.2367, 0.7099], ["Ta", 0.6895, 0.6685, 0.8014], ["O", 0.9677, 0.0568, 0.8568], ["Ta", 0.4, 0.8552, 0.7431], ["O", 0.8154, 0.1968, 0.8781], ["O", 0.8723, 0.6615, 0.8617], ["O", 0.9093, 0.4136, 0.8109], ["O", 0.8019, 0.0144, 0.9188], ["O", 0.8576, 0.219, 0.6526], ["Ti", 0.8016, 0.0193, 0.8809], ["O", 0.4245, 0.6955, 0.8426], ["O", 0.5008, 0.4762, 0.9564], ["O", 0.2779, 0.435, 0.8706], ["Ti", 0.4874, 0.3317, 0.6736], ["O", 0.5025, 0.4993, 0.6533], ["O", 0.2978, 0.1975, 0.7597], ["Ti", 0.8703, 0.5412, 0.9396], ["O", 0.0242, 0.9535, 0.7523], ["O", 0.2462, 0.7223, 0.8789], ["Ta", 0.2946, 0.0721, 0.8724], ["O", 0.5235, 0.4656, 0.8931], ["O", 0.0343, 0.3164, 0.8393], ["Ta", 0.6696, 0.6671, 0.679], ["O", 0.4136, 0.6999, 0.755], ["O", 0.8113, 0.5559, 0.7398], ["O", 0.8421, 0.6577, 0.9608], ["O", 0.0129, 0.4427, 0.7631], ["O", 0.6896, 0.3482, 0.8514], ["O", 0.7974, 0.6733, 0.652], ["Ti", 0.9269, 0.8706, 0.857], ["O", 0.6407, 0.8081, 0.6556], ["O", 0.4883, 0.6472, 0.6959], ["O", 0.113, 0.9119, 0.8764]]}, "definitions": "The barrier for holes is the channel's valence edge less the insulator's, and that for electrons is the insulator's conduction edge less the channel's. By our own rule, the glass's valence edge passes over one filled level for every 20 anions, which in oxides usually puts it 0.2 to 0.7 eV under the highest, and with nitrogen can put it further. Its conduction edge passes over up to as many empty levels that are spread over fewer than ten atoms.", "notes_on_the_results": {"known_limit": "Against 12 measured cases on GaN and SiC, ten of this method's conduction edges were within about 0.8 eV, as often high as low. MgO's was about 3 eV too low, and that of an oxide of Al and Ti 1.5 eV too high. So a change in the barrier for electrons between insulators was no better than predicting none. "}, "run_times": ["r²SCAN and HSE06 on the channel's crystal (4 atoms): 11 s on 16 vCPUs (Intel Xeon).", "melt, quench and vibrations of the glass with PET-MAD, 6 runs (104 atoms): 1,567 to 2,513 s each on 4 vCPUs (AMD EPYC).", "r²SCAN relaxation of the glass in the DFT code, 6 runs (104 atoms): 155 to 322 s each on 16 vCPUs (AMD EPYC, Intel Xeon).", "levels of the glass in the DFT code, once with HSE06 and twice with dielectric-dependent PBE0, 6 runs (104 atoms): 269 to 443 s each on 16 vCPUs (AMD EPYC, Intel Xeon).", "melt and quench of the insulator on the channel with PET-MAD, 10 runs (281 atoms): 1,079 to 3,515 s each on 16 vCPUs (AMD EPYC).", "r²SCAN relaxation of the stack in the DFT code, 10 runs (371 atoms): 347 to 838 s each on 16 vCPUs (AMD EPYC, Intel Xeon)."]}